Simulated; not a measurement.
{"material": "amorphous SiO₂/largely crystalline HfO₂ with an oxide layer of 75% Be and 25% Li", "family": "dipole layers between amorphous silica and largely crystalline hafnia", "design": {"dopant": "Li", "codopant": "Be", "share": 75}, "added_cations_1e14_per_cm2": {"Be": 5.44, "Li": 1.81}, "method": "Learned potentials made this structure. NEP89 quenched the two films, and PET-MAD relaxed them, and then, with every mass set to 25 u, melted the middle of the stack at 5000 K, held it at 3200 K for 4.5 ps, cooled it to 1400 K in 9 ps and then to 100 K, and relaxed it. r²SCAN at 500 eV (PAW, Γ point, dipole correction) then relaxed it for up to 12 steps, towards 0.12 eV/Å. Atoms tagged 0 stayed where the potentials put them, and those tagged 2 moved as one body. The undoped stacks' and crystalline oxides' values were calculated beforehand in the DFT code, with the same PAW files. A threshold shift is the vacuum step of a blank, which is the same stack with a layer of HfO₂, less this stack's.", "check_against_measurements": "This method missed its check: for six elements, differences between mean shifts were 0.32 V off, where 0.25 was allowed and predicting no change gives 0.44. That supports a large change's direction, and not its size. The other quantities are unchecked. No measured shift was compared for Be. No measured shift was compared for Li.", "limits": "There is no silicon channel, gate metal or fixed charge, and the layer was put at the interface by hand. The potentials have no explicit long-range electrostatics. PET-MAD's energies favour large dipoles more than r²SCAN's do, so it probably exaggerates differences between layers. The slab's free faces can set its gap. The melt's height is fixed by an assumed volume for each oxide, which the added thickness mostly repeats.", "note": "This is one small glass. Its step scatters from glass to glass by 0.6 to 1.2 V, depending on the layer, so only the mean of many is a prediction. A state's shares are as the DFT code divides it among the atoms, and another division would give other shares.", "zero_of_the_shifts": "The blank only adds HfO₂ to HfO₂, which should shift nothing, yet its vacuum step lies 0.26 ± 0.05 V from that of the stack with no layer, for an unknown cause. So the zero of these shifts is unsure by about that much, and those from the blank were mostly more negative than the measured ones. This layer's mean shift is negative from the blank and positive from the stack with no layer, so the calculation doesn't show which way it moves a threshold.", "threshold_shift_of_all_cells_V": {"mean": -0.21, "standard_error": 0.079, "cells": 128, "mean_from_the_stack_with_no_layer": 0.055}, "r2SCAN": {"vacuum_step_hafnia_less_silica_eV": -1.407, "slab_gap_eV": 3.747, "highest_filled_state_shares": {"O": 0.92, "Si": 0.01, "Hf": 0.05, "Be": 0.02, "Li": 0.0}, "lowest_empty_state_shares": {"O": 0.39, "Si": 0.0, "Hf": 0.6, "Be": 0.0, "Li": 0.0}, "threshold_shift_V": -0.211, "largest_force_left_eV_per_angstrom": 0.099, "dopants": {"Be": {"effective_coordination_number": 3.05, "oxygen_bond_angstrom": 1.551, "share_of_its_oxygens_on_Si": 0.38, "share_of_its_oxygens_on_Hf": 0.62}, "Li": {"effective_coordination_number": 3.21, "oxygen_bond_angstrom": 2.027, "share_of_its_oxygens_on_Si": 0.86, "share_of_its_oxygens_on_Hf": 0.14}}, "Si_O_Si_bridges": 42, "oxygens_on_one_Si": 12, "O_O_bonds": 0}, "structure_from_the_learned_potentials": {"cell_angstrom": [10.5, 10.5, 27.0], "elements": "O O O O Si O Si O O O O O Si O O Si Si Si O Si Si O O O Si O Si O O Si O O O Si O O O O O Si Si O O Si O O O O O Si Si O O O O O O Si Si O Si O O O Si Si O O Si O O Si O O Hf Hf O O O O O O O O O Hf Hf O Hf O Hf Hf Hf Hf O O Hf O Hf O O O O O O O O Hf Hf O Hf Hf Hf O O O Hf O O O O O O Hf O Hf O O O O O O Hf Hf O O O Hf O O O O Hf Hf Be O Be Be O O O O Li Be Be Be Li O O", "tags": "101100001101111010111001000011101101111100010001011101000000111001010010112112121122211212111222212212111212222211222221211211111212212111122212111111111111111", "positions_angstrom": [[4.197, 8.673, 12.717], [8.443, 6.073, 7.547], [5.295, 6.659, 16.416], [4.969, 0.011, 11.352], [9.724, 2.888, 8.029], [2.887, 0.908, 7.733], [4.263, 3.494, 6.701], [10.034, 6.24, 5.537], [0.845, 9.181, 9.776], [10.137, 0.579, 11.284], [4.219, 4.968, 6.034], [8.954, 6.356, 10.169], [3.675, 1.785, 8.954], [5.162, 5.982, 9.848], [1.769, 6.258, 13.096], [7.697, 0.242, 5.558], [1.773, 0.016, 15.11], [8.454, 5.959, 5.914], [5.386, 3.473, 10.745], [2.117, 5.179, 11.923], [6.17, 4.804, 10.406], [3.634, 6.554, 7.896], [2.22, 6.694, 5.732], [7.417, 1.153, 10.817], [1.938, 1.7, 6.647], [7.77, 4.581, 5.324], [6.352, 8.117, 5.818], [4.83, 7.526, 5.674], [7.335, 4.498, 9.271], [6.082, 0.48, 10.249], [9.028, 3.06, 11.563], [3.028, 2.708, 5.945], [8.908, 8.861, 8.73], [8.706, 5.329, 8.955], [8.655, 2.882, 6.841], [9.275, 1.864, 9.19], [9.312, 5.679, 12.679], [6.941, 5.503, 11.646], [3.13, 2.1, 10.413], [8.992, 1.658, 10.769], [7.491, 9.409, 8.201], [9.236, 10.458, 5.115], [0.541, 7.594, 7.632], [0.708, 9.824, 11.26], [6.641, 9.567, 5.086], [3.904, 3.24, 8.293], [10.012, 4.357, 8.663], [6.547, 9.61, 9.484], [6.643, 8.289, 7.401], [3.736, 6.658, 9.573], [9.832, 4.103, 12.545], [0.22, 8.66, 12.229], [7.672, 0.173, 7.192], [7.974, 7.914, 12.168], [0.144, 10.117, 7.4], [0.609, 8.67, 5.231], [5.844, 3.1, 6.53], [0.024, 8.908, 8.48], [0.727, 7.261, 6.032], [7.322, 1.73, 5.006], [8.256, 6.457, 11.676], [0.528, 10.383, 16.189], [3.805, 8.327, 9.982], [1.306, 0.767, 5.475], [0.179, 10.134, 5.769], [3.728, 9.309, 11.366], [0.671, 2.4, 7.448], [0.76, 4.27, 11.782], [3.73, 6.478, 6.298], [7.495, 7.1, 5.272], [5.13, 1.012, 9.019], [7.357, 3.101, 5.913], [7.655, 8.493, 17.401], [0.524, 3.251, 16.104], [7.504, 6.985, 21.566], [1.332, 3.363, 17.916], [3.251, 4.07, 12.23], [8.652, 1.735, 21.994], [0.193, 7.313, 16.068], [8.978, 3.486, 20.181], [8.588, 0.33, 16.836], [5.196, 8.721, 18.246], [3.402, 5.231, 21.991], [1.005, 3.482, 19.988], [0.966, 8.734, 21.946], [1.484, 10.477, 17.992], [5.37, 10.118, 13.731], [8.654, 8.733, 21.994], [6.615, 3.424, 17.922], [6.253, 3.487, 19.981], [3.991, 8.407, 16.586], [4.312, 1.762, 16.242], [1.24, 6.942, 17.743], [7.505, 3.485, 21.567], [3.408, 8.738, 21.99], [6.212, 8.736, 21.935], [4.844, 8.737, 20.46], [10.412, 1.724, 18.34], [10.096, 8.735, 20.472], [3.407, 1.735, 21.99], [2.572, 5.984, 10.494], [3.724, 3.485, 20.173], [7.244, 10.1, 13.464], [2.316, 10.135, 11.493], [2.394, 8.66, 18.032], [3.728, 6.986, 20.181], [5.425, 3.549, 16.314], [4.844, 1.737, 20.46], [7.508, 10.484, 21.567], [0.963, 1.736, 21.948], [10.095, 1.736, 20.473], [2.257, 3.484, 21.57], [6.777, 0.068, 17.842], [9.216, 8.562, 14.463], [8.977, 6.988, 20.175], [6.207, 5.236, 21.938], [2.257, 6.985, 21.571], [6.254, 6.984, 19.979], [1.006, 6.988, 19.987], [5.118, 5.12, 18.393], [3.727, 10.488, 20.174], [2.965, 3.469, 15.826], [5.876, 0.499, 16.195], [2.262, 10.484, 21.572], [5.177, 1.772, 18.287], [6.514, 6.932, 17.928], [9.714, 3.524, 14.016], [5.073, 8.808, 15.103], [7.694, 1.802, 18.474], [0.96, 5.239, 21.939], [7.683, 5.3, 17.912], [8.65, 5.238, 21.99], [4.841, 5.234, 20.462], [3.952, 5.102, 16.692], [6.211, 1.738, 21.934], [2.786, 6.795, 16.284], [10.332, 5.156, 18.231], [0.566, 7.654, 13.887], [2.397, 5.098, 18.028], [8.98, 10.485, 20.181], [1.006, 10.484, 19.991], [6.255, 10.484, 19.981], [9.366, 9.012, 16.435], [10.091, 5.238, 20.466], [9.624, 3.34, 15.484], [1.808, 9.144, 14.308], [3.924, 3.284, 11.085], [8.162, 8.911, 13.304], [3.027, 10.406, 16.218], [8.654, 3.332, 16.763], [4.413, 1.338, 14.235], [10.377, 8.764, 18.289], [4.769, 9.281, 8.538], [8.983, 1.73, 17.544], [9.03, 4.668, 17.57], [1.684, 2.822, 15.224], [3.056, 2.058, 13.054], [2.515, 1.745, 17.843], [1.729, 1.474, 14.434]]}, "structure_after_r2SCAN": {"cell_angstrom": [10.5, 10.5, 27.0], "elements": "O O O O Si O Si O O O O O Si O O Si Si Si O Si Si O O O Si O Si O O Si O O O Si O O O O O Si Si O O Si O O O O O Si Si O O O O O O Si Si O Si O O O Si Si O O Si O O Si O O Hf Hf O O O O O O O O O Hf Hf O Hf O Hf Hf Hf Hf O O Hf O Hf O O O O O O O O Hf Hf O Hf Hf Hf O O O Hf O O O O O O Hf O Hf O O O O O O Hf Hf O O O Hf O O O O Hf Hf Be O Be Be O O O O Li Be Be Be Li O O", "tags": "101100001101111010111001000011101101111100010001011101000000111001010010112112121122211212111222212212111212222211222221211211111212212111122212111111111111111", "positions_angstrom": [[4.332, 8.534, 12.719], [8.443, 6.073, 7.547], [5.435, 6.031, 16.304], [4.921, -0.091, 11.25], [9.724, 2.888, 8.029], [2.887, 0.908, 7.733], [4.263, 3.494, 6.701], [10.034, 6.24, 5.537], [0.864, 9.117, 9.782], [10.169, 0.483, 11.265], [4.219, 4.968, 6.034], [8.941, 6.287, 10.164], [3.734, 1.744, 8.915], [5.143, 5.821, 9.84], [1.761, 6.005, 12.911], [7.697, 0.242, 5.558], [1.91, -0.592, 15.005], [8.454, 5.959, 5.914], [5.449, 3.3, 10.732], [2.126, 4.909, 11.789], [6.184, 4.652, 10.384], [3.634, 6.554, 7.896], [2.22, 6.694, 5.732], [7.44, 1.006, 10.762], [1.938, 1.7, 6.647], [7.77, 4.581, 5.324], [6.352, 8.117, 5.818], [4.83, 7.526, 5.674], [7.336, 4.432, 9.221], [6.054, 0.421, 10.202], [8.974, 2.915, 11.59], [3.028, 2.708, 5.945], [8.907, 8.863, 8.739], [8.692, 5.293, 8.932], [8.655, 2.882, 6.841], [9.298, 1.844, 9.186], [9.398, 5.522, 12.628], [6.972, 5.312, 11.636], [3.18, 1.954, 10.397], [8.996, 1.538, 10.746], [7.491, 9.409, 8.201], [9.236, 10.458, 5.115], [0.541, 7.594, 7.632], [0.714, 9.7, 11.288], [6.641, 9.567, 5.086], [3.904, 3.24, 8.293], [10.012, 4.357, 8.663], [6.508, 9.523, 9.465], [6.643, 8.289, 7.401], [3.697, 6.474, 9.576], [9.877, 3.914, 12.509], [0.181, 8.546, 12.241], [7.672, 0.173, 7.192], [7.95, 7.723, 12.166], [0.144, 10.117, 7.4], [0.609, 8.67, 5.231], [5.844, 3.1, 6.53], [0.024, 8.908, 8.48], [0.727, 7.261, 6.032], [7.322, 1.73, 5.006], [8.266, 6.284, 11.668], [0.692, 9.788, 16.114], [3.793, 8.108, 10.063], [1.306, 0.767, 5.475], [0.179, 10.134, 5.769], [3.789, 9.161, 11.391], [0.671, 2.4, 7.448], [0.774, 3.988, 11.68], [3.73, 6.478, 6.298], [7.495, 7.1, 5.272], [5.234, 1.083, 8.965], [7.357, 3.101, 5.913], [7.819, 7.905, 17.369], [0.629, 2.539, 15.958], [7.698, 6.348, 21.442], [1.484, 2.74, 17.761], [3.322, 3.932, 12.17], [8.846, 1.098, 21.87], [0.306, 6.766, 15.922], [9.172, 2.849, 20.057], [8.717, -0.25, 16.728], [5.34, 8.1, 18.102], [3.596, 4.594, 21.867], [1.198, 2.845, 19.864], [1.159, 8.097, 21.822], [1.685, 9.832, 17.886], [5.609, 9.743, 13.874], [8.847, 8.096, 21.87], [6.799, 2.835, 17.797], [6.446, 2.85, 19.857], [4.167, 7.77, 16.393], [4.41, 1.202, 16.187], [1.398, 6.337, 17.578], [7.698, 2.848, 21.443], [3.602, 8.101, 21.866], [6.405, 8.099, 21.811], [5.038, 8.1, 20.336], [10.565, 1.117, 18.223], [10.289, 8.098, 20.348], [3.601, 1.098, 21.866], [2.506, 5.716, 10.352], [3.917, 2.848, 20.049], [7.438, 9.939, 13.405], [2.342, 9.967, 11.583], [2.584, 8.024, 17.878], [3.922, 6.349, 20.057], [5.551, 2.945, 16.235], [5.037, 1.1, 20.336], [7.701, 9.847, 21.443], [1.157, 1.1, 21.824], [10.289, 1.099, 20.349], [2.451, 2.847, 21.446], [6.905, -0.518, 17.714], [9.218, 8.15, 14.436], [9.17, 6.351, 20.051], [6.401, 4.599, 21.814], [2.451, 6.348, 21.447], [6.448, 6.347, 19.855], [1.2, 6.351, 19.863], [5.291, 4.507, 18.276], [3.921, 9.851, 20.05], [3.036, 2.852, 15.794], [6.004, -0.069, 16.034], [2.456, 9.848, 21.448], [5.357, 1.118, 18.169], [6.657, 6.339, 17.805], [9.814, 3.381, 13.998], [5.401, 8.197, 15.029], [7.846, 1.196, 18.367], [1.153, 4.602, 21.815], [7.848, 4.721, 17.803], [8.843, 4.601, 21.866], [5.035, 4.598, 20.338], [4.095, 4.494, 16.593], [6.405, 1.101, 21.81], [2.924, 6.162, 16.134], [10.501, 4.52, 18.083], [0.498, 7.245, 13.745], [2.553, 4.484, 17.924], [9.174, 9.848, 20.057], [1.2, 9.847, 19.867], [6.449, 9.847, 19.857], [9.501, 8.449, 16.389], [10.285, 4.601, 20.342], [9.745, 2.829, 15.38], [1.925, 8.527, 14.235], [3.997, 3.092, 11.109], [8.27, 8.694, 13.274], [3.193, 9.801, 16.077], [8.784, 2.751, 16.662], [4.486, 0.89, 14.186], [10.577, 8.143, 18.19], [5.087, 8.5, 8.658], [9.138, 1.128, 17.445], [9.179, 4.084, 17.453], [1.813, 2.183, 15.081], [3.086, 1.14, 12.731], [2.687, 1.118, 17.757], [1.833, 0.846, 14.286]]}, "run_times": ["melt and quench of 2 cells with the learned potential PET-MAD, 64 runs (159 atoms): 2,230 to 5,603 s each on 4 vCPUs (AMD EPYC, Intel Xeon).", "r²SCAN relaxation, 128 runs (159 atoms): 107 to 1,411 s each on 16 vCPUs (AMD EPYC, Intel Xeon).", "HSE06 single point, 4 runs (159 atoms): 487 to 757 s each on 16 vCPUs (AMD EPYC, Intel Xeon)."]}